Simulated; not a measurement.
{"formula": "K3NaV2O7", "space_group": "C2/m", "property": "Bader charges", "method": {"name": "r²SCAN, with Bader's analysis of the density", "program": "our DFT code", "known_error": "In our tests on over 100 crystals, our DFT code's and VASP's mean charges of an element differed by 0.01 e in the median, and by about 0.3 e at most, in perchlorates, where our DFT code's match a calculation with all the electrons."}, "notes": ["Sites are numbered by element in the order of the structure's list, and are given only where an element's atoms differ by 0.05 e or more.", "A Bader charge is not an oxidation state: in a salt it's usually smaller, and in an alloy it also counts how the atoms share the space.", "Our own script averages the atoms' charges, and gives any maximum of the density on a bond between two like atoms of a non-metal or metalloid to those atoms.", "The remaining notes are on the crystal's structure and ground state.", "In a chromate or an alkali metal's vanadate, the gap in r²SCAN can be too wide, as four were by 15 to 23% in our tests."], "structure": {"cell": {"a": 10.193, "b": 5.915, "c": 7.033, "beta": 100.38}, "sites": [["K", "2a", 0, 0, 0], ["K", "4i", 0.3219, 0, 0.2977], ["Na", "2c", 0, 0, 0.5], ["V", "4i", 0.3696, 0, 0.7866], ["O", "2b", 0, 0.5, 0], ["O", "4i", 0.2155, 0, 0.8403], ["O", "8j", 0.1058, 0.2673, 0.3396]], "relaxed_in": "r²SCAN", "starting_structure": "a calculated one, made by putting other elements into a structure from the Materials Project or the Crystallography Open Database and relaxing it with the learned potential PET-OMat"}, "values": {"mean_charges_e": {"K": 0.86, "Na": 0.89, "V": 2.21, "O": -1.13}, "charges_of_unlike_sites_e": {"O1": -1.22, "O2": -1.11, "O3": -1.12}, "mean_basin_volumes_Å3": {"K": 19.1, "Na": 9.0, "V": 7.6, "O": 18.2}}, "ground_state": {"method": "r²SCAN", "program": "our DFT code", "energy_above_hull_meV_per_atom": 0, "magnetic_order": "none"}, "run_times": {"this_property": ["Our DFT code, r²SCAN single point with Bader charges (13 atoms, 192 k-points): 22 s on 4 vCPUs (Intel Xeon)."]}}